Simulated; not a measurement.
{"formula": "V3Ru2Rh", "space_group": "P4/mmm", "property": "relaxed structure and formation energy", "method": {"name": "r²SCAN", "program": "dft", "known_error": "On magnetic metals in our tests, it missed measured formation enthalpies by 0.08 eV per atom and volumes by 2% on average. Its competing phases and elements may have used any of our builds. Put on one zero, their energies agreed within 0.13 meV per atom in nine of ten, but about one magnetic run in fifty ended in another state."}, "notes": ["A learned potential took the relaxation's first steps, and DFT finished it. No distortion of lower symmetry was looked for, except any that an order of spins or orbitals brings, so the crystal may be unstable against one.", "The hull is built from a list of measured and predicted phases of these elements, in the same method. Most of those were relaxed by a learned potential and then loosely by DFT, which in a few left the potential's cell as it was.", "In our tests the cohesive energies of 22 transition metals missed by 0.4 eV per atom on average, and a compound carries its elements' errors in proportion.", "The states at the Fermi level are averaged over about 0.1 eV.", "A label such as V1 counts that element's sites, in the structure's order.", "The formation energy is relative to bcc V, hcp Ru and fcc Rh.", "Our list of phases has no other structure of this formula, so none was compared.", "r²SCAN can give a metal moments that are too large, or that the real one lacks, and can choose the wrong order."], "structure": {"cell": {"a": 3.011, "c": 9.007}, "sites": [["V", "1a", 0, 0, 0], ["V", "2g", 0, 0, 0.3293], ["Ru", "2h", 0.5, 0.5, 0.1641], ["Rh", "1d", 0.5, 0.5, 0.5]], "relaxed_in": "r²SCAN", "before_relaxation": {"source": "a calculated one from the Alexandria database", "space_group": "P4/mmm", "cell": {"a": 2.871, "c": 10.056}, "sites": [["V", "1a", 0, 0, 0], ["V", "2g", 0, 0, 0.3248], ["Ru", "2h", 0.5, 0.5, 0.1553], ["Rh", "1d", 0.5, 0.5, 0.5]]}}, "values": {"formation_energy_eV_per_atom": -0.302, "energy_above_hull_meV_per_atom": 64, "cohesive_energy_eV_per_atom": 5.64, "band_gap_eV": 0.0, "states_at_fermi_level_per_eV_per_atom": 1.08, "unenhanced_sommerfeld_coefficient_mJ_per_K2_per_mol_of_atoms": 2.53, "density_g_per_cm3": 9.31, "volume_Å3_per_atom": 13.61, "magnetic_order": "ferromagnetic", "kind_of_order_is_decided_in_this_method": true, "net_moment_μB_per_formula_unit": 3.54, "dimensions_of_bonding": 3, "is_polar": false, "nearest_neighbours_Å": {"V–Ru": 2.59, "V–Rh": 2.63}, "neighbours": {"V1": "8 Ru at 2.59 Å and 6 V (2 at 2.97 and 4 at 3.01 Å)", "V2": "4 Ru at 2.60 Å, 4 Rh at 2.63 Å and 6 V (1 at 2.97, 4 at 3.01 and 1 at 3.07 Å)", "Ru": "8 V (4 at 2.59 and 4 at 2.60 Å), 5 Ru (1 at 2.96 and 4 at 3.01 Å) and 1 Rh at 3.03 Å", "Rh": "8 V at 2.63 Å, 4 Rh at 3.01 Å and 2 Ru at 3.03 Å"}, "lowest_mixture_of_other_formulas": [{"formula": "V5Ru3", "space_group": "Cmmm", "share_of_atoms": 0.611, "formation_energy_eV_per_atom": -0.367, "structure_is_from": "Alexandria"}, {"formula": "VRh3", "space_group": "P6_3/mmc", "share_of_atoms": 0.222, "formation_energy_eV_per_atom": -0.424, "structure_is_from": "the Materials Project"}, {"formula": "V3Ru5", "space_group": "Pbam", "share_of_atoms": 0.167, "formation_energy_eV_per_atom": -0.29, "structure_is_by_analogy": true}], "energy_above_that_mixture_meV_per_atom": 64}, "notes_on_the_results": {"notes": ["The VRh₃ in the mixture lies 9 meV per atom below a measured form, which is in space group Pm-3m (COD 1523066)."]}, "run_times": {"relaxation_and_ground_state": ["The learned potential PET-OMat, first guess at the structure, which DFT may not use (6 atoms): 9 s on 4 vCPUs (AMD EPYC).", "r²SCAN single point, 6 runs (spin-polarised): from 22 s (6 atoms, 128 k-points) to 97 s (6 atoms, 392 k-points, light settings) on 4 vCPUs (AMD EPYC), summing to 5.1 min.", "r²SCAN relaxation, 7 runs (spin-polarised): from 10 s (12 atoms, 264 k-points, 2 steps) to 30 s (12 atoms, 540 k-points, 5 steps) on 16 vCPUs (AMD EPYC), summing to 2.3 min.", "r²SCAN relaxation (6 atoms, 432 k-points, spin-polarised, 4 steps): 15 s on 4 vCPUs (AMD EPYC).", "r²SCAN single point, 17 runs: from 6 s (6 atoms, 384 k-points, light settings) to 27 s (12 atoms, 196 k-points, spin-polarised, light settings) on 4 vCPUs (AMD EPYC), summing to 4.1 min.", "r²SCAN single point, 5 runs (spin-polarised): from 12 s (12 atoms, 512 k-points) to 19 s (12 atoms, 200 k-points, light settings) on 16 vCPUs (AMD EPYC), summing to 79 s.", "r²SCAN single point with band energies (6 atoms, 1,024 k-points, bands at 247 k-points, spin-polarised): 13 s on 16 vCPUs (AMD EPYC).", "Together these used 1.7 vCPU-hours."]}}